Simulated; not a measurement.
{"formula": "CaFeB", "space_group": "P4/nmm", "property": "orbital make-up of the electronic states", "method": {"name": "r²SCAN+rVV10, with Löwdin's projections of the states", "program": "our DFT code", "known_error": "In our tests on 61 crystals, our DFT code and VASP agreed within 0.05 eV on a centre and 1 point on a share nine times in ten, but another choice of orbitals often changes a share by 10 to 60% of itself, and typically moves a centre by 0.1 eV, or by 0.3 for an early metal's d and 0.7 for a metal's p."}, "notes": ["Our DFT code projects the states on free atoms' orbitals, made orthogonal by Löwdin's method, and our own script averages over energy, so counts and shares are approximate.", "A shell's centre is the mean energy of the middle 80% of its filled states, over all its element's atoms, and its marks are the means around their 10% and 90% points. Its count includes its share of the bonds, so a formally empty shell has one too.", "Energies are from the Fermi level, and states are counted down to −12 eV, or −17 for B 2p. A shell may have gaps between its marks, so its centre is a mean and needn't be a level. Weight in a distant band can pull a mark far out, and the centre too.", "Densities of states are of both spins, and are converged to about 5%, except beside narrow peaks and in dips. Those at the Fermi level are averaged over about 0.1 eV, so beside a steep edge they take in its tail.", "The rest of the states lies in shells that aren't named, such as most elements' outer s, or in no orbital, as between the atoms. Most metals' empty p shells aren't projected on, so their neighbours' counts and shares take in part of that weight.", "The empty d shell of Ca is projected on for the shares, and not for the counts.", "The d shell of Ca is wide enough to take in part of the neighbours' states, so its weight at the Fermi level can be too high.", "The remaining notes are on the crystal's structure and ground state.", "r²SCAN puts the magnetic metals Cr, Fe and Co too low in energy beside many of their compounds, so one that has been made can seem unstable, most of all where that element is among its competing phases.", "r²SCAN+rVV10 can give a metal moments that are too large, or that the real one lacks, and can choose the wrong order."], "caution": "The crystal's structure or ground state is in some doubt; see the notes after the results.", "values": {"filled_shells": {"Fe 3d": {"electrons_per_atom": 6.9, "centre_eV": -2.44, "lower_mark_eV": -4.8, "upper_mark_eV": -0.7}, "B 2p": {"electrons_per_atom": 2.8, "centre_eV": -3.19, "lower_mark_eV": -5.1, "upper_mark_eV": -1.4}}, "states_at_the_fermi_level_per_eV_per_atom": 0.56, "mean_states_per_eV_per_atom_in_ranges_from_the_fermi_level": {"−1.5 to 0 eV": 0.66, "−0.3 to 0 eV": 0.59, "0 to 0.3 eV": 0.53, "0 to 1.5 eV": 0.62}, "shares_at_the_fermi_level_percent": {"Fe 3d": 61, "Ca 3d": 23, "B 2p": 7, "the rest": 9}, "states_at_the_fermi_level_per_eV_per_atom_of_its_element": {"Ca 3d": 0.39, "Fe 3d": 1.02, "B 2p": 0.12}}, "structure": {"origin_choice": 2, "cell": {"a": 3.609, "c": 8.094}, "sites": [["Ca", "2c", 0.25, 0.25, 0.2932], ["Fe", "2a", 0.75, 0.25, 0], ["B", "2c", 0.25, 0.25, 0.898]], "relaxed_in": "r²SCAN+rVV10", "starting_structure": "a calculated one, made by putting other elements into a structure from the Materials Project or the Crystallography Open Database and relaxing it with the learned potential PET-OMat"}, "ground_state": {"method": "r²SCAN+rVV10", "program": "our DFT code", "energy_above_hull_meV_per_atom": 90, "magnetic_order": "ferromagnetic", "kind_of_order_is_decided_in_this_method": false}, "notes_on_the_results": {"notes": ["Within 1.5 eV of the Fermi level the density of states, per eV and atom and averaged over about 0.1 eV, is highest (1.15) at the lower end of that range. Within 1.5 eV of the Fermi level it is lowest (0.47) at +1.45 eV.", "The remaining notes are on the crystal's structure and ground state.", "The magnetic order is undecided, since the lowest states are too close to rank with confidence."]}, "run_times": {"this_property": ["Our DFT code, r²SCAN+rVV10 single point with density of states, 2 runs (6 atoms, 500 k-points, 2,592-point k-mesh for the density of states, spin-polarised): 13 to 21 s each on 16 vCPUs (AMD EPYC).", "Of these, the runs added for the analysis of the shells (methods run: r²SCAN+rVV10) used 3.5 vCPU-minutes.", "Of these, the runs added for the analysis of the Fermi level (methods run: r²SCAN+rVV10) used 5.6 vCPU-minutes.", "A calculation may also rest on runs that weren't added for it."]}}